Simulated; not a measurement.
{"formula": "Mg6Ni5Cu", "space_group": "Cmmm", "property": "plasma frequency and Fermi velocity", "method": {"name": "r²SCAN", "program": "The DFT code and BoltzTraP2 26.3.1", "known_error": "In our tests on 28 metals, its plasma frequencies missed the measured ones by 13% in the median and were mostly too high, most of all in the magnets Fe and FeSn, at 1.7 and 2.6 times the measured."}, "notes": ["BoltzTraP2 interpolated the bands from 2416 irreducible k-points. The sums over the Fermi surface are at 300 K, without spin–orbit coupling. The plasma frequency is Drude's, unscreened. All electrons are taken to have one mean free path λ, which isn't calculated. Correlations that make electrons heavier are left out.", "These are the figures of the magnetic order that is given, and can change much with that order."], "caution": "The crystal's structure or ground state is in some doubt; see the notes after the results.", "structure": {"cell": {"a": 4.292, "b": 12.889, "c": 6.063}, "sites": [["Mg", "4k", 0, 0, 0.2463], ["Mg", "8n", 0, 0.3314, 0.2481], ["Ni", "2b", 0.5, 0, 0], ["Ni", "4i", 0, 0.1652, 0], ["Ni", "4j", 0, 0.1658, 0.5], ["Cu", "2c", 0.5, 0, 0.5]], "relaxed_in": "r²SCAN", "starting_structure": "a calculated one from the Alexandria database"}, "values": {"plasma_frequency_eV": 5.65, "rms_fermi_velocity_1e5_m_per_s": 6.55, "resistivity_times_mean_free_path_1e-16_ohm_m2": 11.4, "lowest_plasma_frequency_eV": 5.34, "highest_plasma_frequency_eV": 5.84, "resistivity_times_mean_free_path_along_best_axis_1e-16_ohm_m2": 10.4, "resistivity_times_mean_free_path_along_worst_axis_1e-16_ohm_m2": 12.8, "spin_polarisation_of_current_percent": 52}, "ground_state": {"method": "r²SCAN", "program": "dft", "energy_above_hull_meV_per_atom": 64, "magnetic_order": "ferromagnetic"}, "notes_on_the_results": {"notes": ["The plasma frequency is 5.84 eV along a, 5.75 along b and 5.34 along c, with a root mean square of 5.65.", "The resistivity times λ is 10.4 × 10⁻¹⁶ Ω m² along a, 11.2 along b and 12.8 along c, with a harmonic mean of 11.4.", "The mean plasma frequency is 4.93 eV for the majority spin and 2.77 eV for the minority spin, which add in squares. In these sums the two spins have 0.19 and 0.20 states per eV and atom, with root-mean-square velocities of 8.19 and 4.48 × 10⁵ m/s. With one relaxation time, the current's spin polarisation is 52%, in favour of the majority spin.", "The remaining notes are on the crystal's structure and ground state.", "The crystal's relaxation began in space group P2/m with 12 atoms in the primitive cell, and ended within 0.03 Å of the higher symmetry of space group Cmmm.", "DFT often gives a metal weak moments that the real one lacks, so this one's may not be real."]}, "run_times": {"this_property": ["r²SCAN single point with band energies, 12 runs (12 atoms, 540 k-points, spin-polarised): from 41 s (bands at 320 k-points) to 2.1 min (bands at 484 k-points) on 16 vCPUs, summing to 16 min.", "BoltzTraP2, band interpolation and Boltzmann transport, 4 runs (12 atoms, 15 bands): from 15 s (888 irreducible k-points) to 43 s (2,416 irreducible k-points) on 4 vCPUs (AMD EPYC), summing to 93 s.", "Together these used 4.4 vCPU-hours."]}}